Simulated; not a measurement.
{"formula": "K2SbClF6", "space_group": "P1", "property": "relaxed structure and formation energy", "method": {"name": "r²SCAN", "program": "dft", "known_error": "On oxides and halides in our tests, it missed measured formation enthalpies by 0.07 eV per atom and volumes by 1% on average. Its competing phases and elements may have used any of our builds. Put on one zero, their energies agreed within 0.13 meV per atom in nine of ten, but about one magnetic run in fifty ended in another state."}, "notes": ["The values with spin–orbit coupling rest on a further run, with no atom moved. All the others leave it out.", "The hull is built from a list of measured and predicted phases of these elements, in the same method. Most of those were relaxed by a learned potential and then loosely by DFT, which in a few left the potential's cell as it was.", "A label such as K1 counts that element's sites, in the structure's order.", "The formation energy is relative to bcc K, rhombohedral Sb, Cl₂ molecules and F₂ molecules.", "Our list of phases has no other structure of this formula, so none was compared.", "The gap of a halide in r²SCAN is typically 25 to 35% too narrow, by our tests."], "caution": "Some of these results are doubtful; see the notes after them.", "structure": {"cell": {"a": 5.461, "b": 5.567, "c": 7.796, "alpha": 69.97, "beta": 65.95, "gamma": 84.18}, "sites": [["K", "1a", 0, 0, 0], ["K", "1a", 0.2464, 0.379, 0.3943], ["Sb", "1a", 0.6589, 0.7325, 0.6898], ["Cl", "1a", 0.8566, 0.4157, 0.1886], ["F", "1a", 0.4588, 0.0259, 0.632], ["F", "1a", 0.4088, 0.5402, 0.673], ["F", "1a", 0.4508, 0.6879, 0.9625], ["F", "1a", 0.8884, 0.7933, 0.4179], ["F", "1a", 0.9128, 0.9336, 0.698], ["F", "1a", 0.8437, 0.4293, 0.7528]], "relaxed_in": "r²SCAN", "before_relaxation": {"source": "a calculated one from the Alexandria database", "space_group": "P1", "cell": {"a": 5.794, "b": 5.82, "c": 7.488, "alpha": 72.69, "beta": 71.64, "gamma": 73.41}, "sites": [["K", "1a", 0, 0, 0], ["K", "1a", 0.4161, 0.4245, 0.3377], ["Sb", "1a", 0.6488, 0.7816, 0.6653], ["Cl", "1a", 0.9964, 0.4278, 0.165], ["F", "1a", 0.3695, 0.0599, 0.6692], ["F", "1a", 0.4546, 0.5993, 0.6186], ["F", "1a", 0.5137, 0.6803, 0.94], ["F", "1a", 0.7508, 0.9158, 0.3912], ["F", "1a", 0.8349, 0.972, 0.7124], ["F", "1a", 0.9254, 0.5083, 0.66]]}}, "values": {"formation_energy_eV_per_atom": -2.62, "energy_above_hull_meV_per_atom": 49, "cohesive_energy_eV_per_atom": 3.7, "band_gap_eV": 2.9, "gap_is_direct": false, "least_direct_gap_eV": 3.06, "density_g_per_cm3": 2.86, "volume_Å3_per_atom": 20.31, "magnetic_order": "none", "formation_energy_with_spin_orbit_eV_per_atom": -2.616, "band_gap_with_spin_orbit_eV": 2.9, "least_direct_gap_with_spin_orbit_eV": 3.05, "dimensions_of_bonding": 3, "is_polar": true, "nearest_neighbours_Å": {"Sb–F": 1.89, "K–F": 2.73, "K–Cl": 3.03}, "neighbours": {"K1": "6 F (5 at 2.73 to 2.91 and 1 at 3.46 Å) and 2 Cl at 3.03 and 3.11 Å [1 more F at 3.77 Å]", "K2": "6 F at 2.73 to 3.06 Å and 2 Cl at 3.05 and 3.10 Å", "Sb": "6 F (1 at 1.89 and 5 at 1.90 Å) [SbF₆ octahedron, angles 87 to 93°]", "Cl": "4 K at 3.03 to 3.11 Å", "F1, F3, F4, F5 and F6": "1 Sb at 1.90 Å and 2 K at 2.73 to 2.98 Å", "F2": "1 Sb at 1.89 Å and 2 K at 3.06 and 3.46 Å"}, "shortest_distances_of_other_pairs_Å": {"K–Sb": 3.91}, "lowest_mixture_of_other_formulas": [{"formula": "KSbF6", "space_group": "R-3", "share_of_atoms": 0.8, "formation_energy_eV_per_atom": -2.777, "structure_is_by_analogy": true}, {"formula": "KCl", "space_group": "Fm-3m", "share_of_atoms": 0.2, "formation_energy_eV_per_atom": -2.238, "structure_is_from": "the Materials Project"}], "energy_above_that_mixture_meV_per_atom": 49}, "notes_on_the_results": {"notes": ["DFT reaches this structure both by itself and after a learned potential has taken the relaxation's first steps. No distortion of lower symmetry was looked for, except any that an order of spins or orbitals brings, so the crystal may be unstable against one.", "The crystal's relaxation moved far from the starting structure.", "No moments survive from a start with parallel spins.", "The band gap is indirect, from the zone-boundary point k = (0.5, 0.5, 0.5) to Γ. The least direct gap lies at Γ. Here k is in the reciprocal axes of the conventional cell."]}, "run_times": {"relaxation_and_ground_state": ["The learned potential PET-MAD, first guess at the structure, which DFT may not use (10 atoms): 16 s on 4 vCPUs (AMD EPYC).", "r²SCAN single point, 3 runs (10 atoms): from 10 s (36 k-points) to 13 s (48 k-points, spin-polarised) on 4 vCPUs, summing to 35 s.", "r²SCAN single point (10 atoms, 225 k-points): 12 s on 16 vCPUs (Intel Xeon).", "r²SCAN relaxation, 3 runs (10 atoms): from 6 s (48 k-points, 7 steps) to 9 s (36 k-points, 11 steps) on 16 vCPUs, summing to 23 s.", "r²SCAN single point with band energies (10 atoms, 48 k-points, bands at 185 k-points): 8 s on 16 vCPUs (AMD EPYC).", "r²SCAN single point with band energies (10 atoms, 48 k-points, bands at 29 k-points): 17 s on 4 vCPUs (Intel Xeon).", "r²SCAN+SOC single point with band energies (10 atoms, 36 k-points, bands at 14 k-points): 7 s on 16 vCPUs (AMD EPYC).", "Together these used 18 vCPU-minutes."]}}